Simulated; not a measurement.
{"formula": "Y3GaO6", "space_group": "Cmc2_1", "property": "electric field gradients and quadrupole couplings", "method": {"name": "r²SCAN", "program": "dft", "known_error": "In our tests on 74 crystals, 83 quadrupole couplings of various elements lay typically 10% from the measured ones, and within 25% four times in five, though small ones can be far off."}, "notes": ["The gradients are for atoms at rest. Vzz is the tensor's principal value of largest size. A coupling is the size of eQVzz/h, for the isotope's tabulated quadrupole moment Q (Stone, IAEA, INDC(NDS)-0833, 2021). A site's number counts its element's sites in the structure's order.", "The remaining notes are on the crystal's structure and ground state.", "The gap in r²SCAN is typically 20 to 30% too narrow, by our tests."], "structure": {"cell": {"a": 8.845, "b": 11.095, "c": 5.403}, "sites": [["Y", "4a", 0, 0.1023, 0], ["Y", "8b", 0.1933, 0.3946, 0.0467], ["Ga", "4a", 0, 0.3068, 0.5786], ["O", "4a", 0, 0.2849, 0.2421], ["O", "4a", 0, 0.4601, 0.7219], ["O", "8b", 0.1575, 0.2361, 0.7565], ["O", "8b", 0.1604, 0.0167, 0.2742]], "relaxed_in": "r²SCAN", "starting_structure": "a calculated one from the Materials Project"}, "values": {"sites": {"Y1": {"Vzz_1e21_V_per_m2": -2.13, "asymmetry": 0.7}, "Y2": {"Vzz_1e21_V_per_m2": -8.07, "asymmetry": 0.76}, "Ga": {"Vzz_1e21_V_per_m2": -4.66, "asymmetry": 0.32, "Vzz_axis": "towards a neighbouring O", "isotope": "69Ga", "quadrupole_coupling_size_MHz": 19.3, "highest_NQR_line_MHz": 9.8}, "O1": {"Vzz_1e21_V_per_m2": 7.81, "asymmetry": 0.07, "isotope": "17O", "quadrupole_coupling_size_MHz": 4.83, "highest_NQR_line_MHz": 1.45}, "O2": {"Vzz_1e21_V_per_m2": 4.16, "asymmetry": 0.16, "isotope": "17O", "quadrupole_coupling_size_MHz": 2.57, "highest_NQR_line_MHz": 0.768}, "O3": {"Vzz_1e21_V_per_m2": 5.29, "asymmetry": 0.21, "isotope": "17O", "quadrupole_coupling_size_MHz": 3.28, "highest_NQR_line_MHz": 0.974}, "O4": {"Vzz_1e21_V_per_m2": -1.35, "asymmetry": 0.46, "isotope": "17O", "quadrupole_coupling_size_MHz": 0.835, "highest_NQR_line_MHz": 0.241}}}, "ground_state": {"method": "r²SCAN", "program": "dft", "energy_above_hull_meV_per_atom": 1, "magnetic_order": "none"}, "notes_on_the_results": {"notes": ["By Löwdin's projections, Ga's p orbital along the axis of Vzz holds 0.48 electrons, and the two across it 0.45 each on average. These counts move charge from anions to cations, so they compare only between sites with like neighbours, and to about 0.03 electron. So small an imbalance says little about the gradient."]}, "run_times": {"this_property": ["r²SCAN single point with electric field gradients (20 atoms, 180 k-points): 25 s on 4 vCPUs (AMD EPYC).", "r²SCAN single point (20 atoms, 180 k-points): 36 s on 4 vCPUs (AMD EPYC).", "Together these used 4.1 vCPU-minutes."]}}